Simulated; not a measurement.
{"formula": "CaEu3Nb2O9", "space_group": "P-3m1", "property": "band gap", "method": {"name": "HSE06, without phonons or spin–orbit coupling", "program": "our DFT code", "known_error": "In our tests on three rock-salt chalcogenides of divalent europium, HSE06's gap was 1 to 1.5 eV narrower than the measured one, and we have no test on its other compounds."}, "notes": ["With divalent europium this gap depends on the code: VASP's is usually about 0.3 eV narrower than our DFT code's.", "HSE06 with spin–orbit coupling isn't set up here for magnets.", "The remaining notes are on the crystal's structure and ground state.", "r²SCAN can make the volume of a compound of divalent Eu 5% too small.", "r²SCAN puts europium's filled 4f states too high, so the real gap may be much wider than r²SCAN's.", "r²SCAN can choose the wrong magnetic order, or give one to a crystal that really has none."], "caution": "The crystal's structure or ground state is in some doubt; see the notes after the results.", "values": {"band_gap_eV": 1.72, "gap_type": "direct", "valence_top_at": "Γ", "conduction_bottom_at": "Γ", "least_direct_gap_eV": 1.72, "band_gap_with_spin_orbit_eV": null}, "structure": {"cell": {"a": 5.745, "c": 7.462}, "sites": [["Ca", "1a", 0, 0, 0], ["Eu", "1b", 0, 0, 0.5], ["Eu", "2d", "1/3", "2/3", 0.228], ["Nb", "2d", "1/3", "2/3", 0.6772], ["O", "3f", 0.5, 0, 0.5], ["O", "6i", 0.1686, 0.8314, 0.8009]], "relaxed_in": "r²SCAN", "starting_structure": "a guess, made by putting other elements into another crystal's structure, and relaxing or resizing it with learned potentials"}, "ground_state": {"method": "r²SCAN", "program": "our DFT code", "energy_above_hull_meV_per_atom": 66, "band_gap_eV": 0.16, "magnetic_order": "ferromagnetic", "kind_of_order_is_decided_in_this_method": false}, "notes_on_the_results": {"notes": ["Both edges belong to the majority spin.", "The remaining notes are on the crystal's structure and ground state.", "Going by its formulas, the lowest mixture of competing phases holds more trivalent Eu than the crystal does. r²SCAN binds that ion too weakly, and so puts the crystal too low against that mixture.", "The magnetic order is undecided, since the lowest states are too close to rank with confidence."]}, "run_times": {"this_property": ["Our DFT code, HSE06 single point with band energies (15 atoms, 36 k-points, bands at 3 k-points, spin-polarised): 24 s on 16 vCPUs (AMD EPYC)."]}}